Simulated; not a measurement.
{"fragment": "Al(CH3CH(CH2)CH3)(acac)", "formula": "AlC9H16O2", "abbreviations": {"CH3CH(CH2)CH3": "isobutyl, C4H9", "acac": "acetylacetonate, C5H7O2"}, "face": "RhAl(110)", "about": "Part of a network of reactions for the thermal atomic layer deposition of RhAl on itself. The slab was cut from the crystal at rev-vdW-DF2's lattice (a = 2.990 Å), and is 6.4 Å thick, with its lowest 50% of atoms held and Al and Rh outermost. In rev-vdW-DF2 it had the lowest surface energy of 8 endings of 5 low-index faces that aren't polar, each in its smallest cell, at chemical potentials midway between those of the film's equilibria with its two neighbouring solids. In rev-vdW-DF2's tests of this slab with Cl, CO and an adatom, a finer k-mesh than the energies' moved an energy of adsorption by up to 0.04 eV (2.3%), a wider cell (where the site was the same) by 0.009 eV (0.5%), and more held layers by 0.06 eV (3.7%), where the percentages are of those energies' mean size.", "method": "Plane-wave PAW DFT. rev-vdW-DF2 made the structures and vibrations, from starts that learned potentials proposed, and r²SCAN+rVV10, optB88-vdW and RPBE are single points on those structures. optB88-vdW is close kin to rev-vdW-DF2, so their agreement shows little, and RPBE has no dispersion, so it binds large fragments too weakly. A star marks what is adsorbed. Each fragment is alone in its cell on a clean face, where a film that grows is crowded and rough. Energies are electronic, with no zero-point energy unless they say so. The slab is Al56Rh56, with its lowest 56 atoms held, in a cell of 1.77 nm² by 25 Å, with a dipole correction. Its k-mesh is 2×2 shifted for structures and 2×2 shifted for energies, which are extrapolated from a Gaussian smearing of 0.2 eV. Each energy had a search for lower electronic states. rev-vdW-DF2's also tested for a magnet, and the other methods have spin only where it found one. Free molecules and solids were relaxed in rev-vdW-DF2 too, in cells and meshes of their own, and each method has one cutoff for them and the slab. Atoms count as bonded within 1.22 times the sum of their covalent radii plus 0.1 Å, and hollows of different stacking aren't told apart. Wavenumbers are with the slab held still, so by the reduced mass the stretch of a bond to one of its atoms is too low, by up to about half where that atom is much the lighter.", "search": "The learned potential PET-MAD relaxed 112 starts, which were made by docking it at random sites. It then tried 96 changes to the lowest. Another learned potential relaxed 144 more starts. DFT relaxed 4 of the proposed structures.", "known_errors": ["Against 9 binding energies of H, O and small molecules on Ru, Rh and Ir, derived from measurements, the mean absolute error was 0.33 eV (29% of the mean size) in rev-vdW-DF2, 0.49 (43%) in r²SCAN+rVV10, 0.33 (29%) in optB88-vdW and 0.29 (25%) in RPBE. In rev-vdW-DF2, all of them were too strong. RPBE's error is mostly that of NH₃ and two alkanes, which it binds too weakly or not at all. In rev-vdW-DF2, 7 differences between them of over 0.2 eV (0.61 on average) were 25% off, and 100% had the right sign. So rev-vdW-DF2 missed our pass mark (0.2 eV and 25%, with differences under 50% off and 85% right in sign). Trends between faces are barely tested. No measured case had a halogen, a precursor or a large ligand, or was on Mo or a compound.", "In all 26 whole reactions that were checked against tabulated enthalpies (of metal halides, carbonyls and RuO₄), all four methods put the way from the gaseous precursor to the film too far uphill, by a mean 1.6 to 1.9 eV a molecule (47% to 57% of the mean size). Their spread doesn't show this error, and how it's shared among the steps is unknown.", "A random 75 early fragments were searched again, about three times as hard and from another seed. In rev-vdW-DF2 that found a state over 0.1 eV lower (3% of a mean formation energy) in 6 of them, by at most 0.8 eV. The larger ones among them had had about 50 to 65 starts on PET-MAD, where later ones have 112."], "first_starts_that_became_something_else_on_PET-MAD": {"Al(cyclo[C(CH3)(O)C(CH3)(O)CH])(CH3CH(CH2)CH3)*": 1}, "formation_energy_eV": {"reaction": "Al(solid) + 9 CH4(g) + 2 H2O(g) → Al(CH3CH(CH2)CH3)(acac)* + 12 H2(g)", "rev-vdW-DF2": 3.95, "r²SCAN+rVV10": 4.6, "optB88-vdW": 3.61, "RPBE": 7.78, "range": "4.17 eV, 84% of their mean size (0.99 eV without RPBE)", "signs": "agree"}, "in_rev-vdW-DF2": {"bonded": "Al to 2 Al and 1 Rh; C to 1 Rh (×3); O to 1 Al (×2)", "bonds_to_the_slab_Å": {"Al1–Rh(s)": [2.5], "Al1–Al(s)": [2.76, 2.9], "C19–Rh(s)": [2.24], "O20–Al(s)": [1.87], "C21–Rh(s)": [2.25], "C23–Rh(s)": [2.23], "O28–Al(s)": [1.96]}, "own_bonds_Å": {"Al1–C2": 1.97, "C2–C5": 1.54, "C5–C7": 1.53, "C5–C11": 1.53, "C15–C19": 1.52, "Al1–O20": 1.88, "C19–O20": 1.45, "C19–C21": 1.48, "C21–C23": 1.43, "C23–C24": 1.51, "Al1–O28": 1.88, "C23–O28": 1.42}, "bader_charge_e": -0.52, "bader_charges_e": {"Al1": 2.25, "C2": -0.67, "C5": 0.08, "C7": 0.01, "C11": 0.03, "C15": 0.04, "C19": 0.33, "O20": -1.43, "C21": -0.09, "C23": 0.38, "C24": 0.04, "O28": -1.41}, "work_function_eV": {"clean": 5.02, "with_it": 4.54}, "d_band_centre_of_the_bonded_atoms_when_clean_eV": -1.62, "largest_move_of_a_slab_atom_Å": 0.24, "poses_and_their_eV_above_it_on_the_structures_mesh": [["Al to 2 Al and 1 Rh; C to 1 Rh (×3); O to 1 Al (×2)", 0.0], ["Al to 2 Al and 1 Rh; C to 1 Rh (×2); O to 1 Al (×2); C to 1 Al and 1 Rh", 0.02], ["Al to 2 Al and 1 Rh; C to 1 Rh (×3); O to 1 Al (×2)", 0.09], ["Al to 2 Al and 1 Rh; C to 1 Rh (×2); O to 1 Al (×2); C to 1 Al and 1 Rh", 0.1]], "structure_Å": "Al1 0.00 0.00 2.10; C2 0.63 -0.75 3.81; H3 -0.02 -1.61 4.05; H4 0.47 -0.01 4.61; C5 2.10 -1.19 3.81; H6 2.26 -1.88 2.95; C7 3.04 0.01 3.61; H8 4.10 -0.30 3.61; H9 2.89 0.75 4.42; H10 2.85 0.53 2.65; C11 2.47 -1.96 5.08; H12 2.35 -1.32 5.97; H13 3.52 -2.30 5.05; H14 1.83 -2.84 5.20; C15 0.63 3.81 3.05; H16 0.21 4.82 3.17; H17 0.48 3.25 4.00; H18 1.70 3.90 2.87; C19 -0.06 3.07 1.92; O20 0.53 1.76 1.74; C21 -1.52 2.95 2.05; H22 -2.00 3.83 2.50; C23 -2.34 1.78 2.05; C24 -3.64 1.78 2.81; H25 -4.37 1.09 2.36; H26 -3.45 1.44 3.84; H27 -4.09 2.79 2.85; O28 -1.82 0.46 2.00; Al(s) -2.14 -0.10 0.16; Al(s) 0.39 1.59 -0.12; Rh(s) 0.30 -0.99 -0.17; Rh(s) 0.16 4.18 -0.02; Rh(s) -2.31 2.61 -0.02"}, "run_times": ["a search for a fragment's poses with the learned potential PET-MAD (140 atoms): 2,194 s on 16 vCPUs (Intel Xeon).", "relaxations with a learned potential, and not DFT (140 atoms): 35 s on one shared H100.", "rev-vdW-DF2 relaxation of a slab, 5 runs (112 to 140 atoms): 67 to 464 s each on 16 vCPUs (AMD EPYC, Intel Xeon).", "rev-vdW-DF2 single point on a slab, with a search for lower electronic states, 4 runs (112 to 140 atoms): 44 to 496 s each on 16 vCPUs (AMD EPYC).", "r²SCAN+rVV10 single point on a slab, with a search for lower electronic states, 2 runs (112 to 140 atoms): 189 to 207 s each on 16 vCPUs (AMD EPYC).", "optB88-vdW single point on a slab, with a search for lower electronic states, 2 runs (112 to 140 atoms): 58 to 87 s each on 16 vCPUs (AMD EPYC).", "RPBE single point on a slab, with a search for lower electronic states, 2 runs (112 to 140 atoms): 45 to 154 s each on 16 vCPUs (AMD EPYC, Intel Xeon).", "rev-vdW-DF2 force constants of an adsorbate by finite differences in the DFT code, 5 runs (140 atoms): 715 to 1,210 s each on 16 vCPUs (AMD EPYC)."]}